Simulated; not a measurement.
{"formula": "Ti4SbPN2", "space_group": "P-6m2", "property": "relaxed structure and formation energy", "method": {"name": "r²SCAN", "program": "dft", "known_error": "On compounds other than oxides and halides in our tests, it missed measured formation enthalpies by 0.06 eV per atom and volumes by 1.6% on average. Its competing phases and elements may have used any of our builds. Put on one zero, their energies agreed within 0.13 meV per atom in nine of ten, but about one magnetic run in fifty ended in another state."}, "notes": ["A learned potential took the relaxation's first steps, and DFT finished it. No distortion of lower symmetry was looked for, except any that an order of spins or orbitals brings, so the crystal may be unstable against one.", "The values with spin–orbit coupling rest on a further run, with no atom moved. All the others leave it out.", "The hull is built from a list of measured and predicted phases of these elements, in the same method. Most of those were relaxed by a learned potential and then loosely by DFT, which in a few left the potential's cell as it was.", "In our tests the cohesive energies of 22 transition metals missed by 0.4 eV per atom on average, and a compound carries its elements' errors in proportion.", "The states at the Fermi level are averaged over about 0.1 eV.", "A label such as Ti1 counts that element's sites, in the structure's order.", "Our list of phases has no other structure of this formula, so none was compared."], "structure": {"cell": {"a": 3.204, "c": 11.973}, "sites": [["Ti", "2g", 0, 0, 0.3588], ["Ti", "2h", "1/3", "2/3", 0.1808], ["Sb", "1a", 0, 0, 0], ["P", "1d", "1/3", "2/3", 0.5], ["N", "2i", "2/3", "1/3", 0.2668]], "relaxed_in": "r²SCAN", "before_relaxation": {"source": "a calculated one from the Open Quantum Materials Database", "space_group": "P-6m2", "cell": {"a": 3.191, "c": 12.09}, "sites": [["Ti", "2g", 0, 0, 0.3593], ["Ti", "2h", "1/3", "2/3", 0.1814], ["Sb", "1a", 0, 0, 0], ["P", "1d", "1/3", "2/3", 0.5], ["N", "2i", "2/3", "1/3", 0.2672]]}}, "values": {"formation_energy_eV_per_atom": -1.342, "energy_above_hull_meV_per_atom": 137, "cohesive_energy_eV_per_atom": 5.62, "band_gap_eV": 0.0, "states_at_fermi_level_per_eV_per_atom": 0.64, "unenhanced_sommerfeld_coefficient_mJ_per_K2_per_mol_of_atoms": 1.52, "density_g_per_cm3": 5.81, "volume_Å3_per_atom": 13.3, "magnetic_order": "none", "formation_energy_with_spin_orbit_eV_per_atom": -1.341, "band_gap_with_spin_orbit_eV": 0.0, "states_at_fermi_level_with_spin_orbit_per_eV_per_atom": 0.64, "dimensions_of_bonding": 3, "is_polar": false, "nearest_neighbours_Å": {"Ti–N": 2.12, "Ti–P": 2.51, "Ti–Sb": 2.85}, "neighbours": {"Ti1": "3 N at 2.15 Å, 3 P at 2.51 Å and 10 Ti (3 at 2.82, 6 at 3.20 and 1 at 3.38 Å) [TiN₃P₃ octahedron, angles 79 to 96°]", "Ti2": "3 N at 2.12 Å, 9 Ti (3 at 2.82 and 6 at 3.20 Å) and 3 Sb at 2.85 Å", "Sb": "6 Ti at 2.85 Å and 6 Sb at 3.20 Å [anticuboctahedron]", "P": "6 Ti at 2.51 Å", "N": "6 Ti (3 at 2.12 and 3 at 2.15 Å)"}, "lowest_mixture_of_other_formulas": [{"formula": "TiN", "space_group": "Fm-3m", "share_of_atoms": 0.5, "formation_energy_eV_per_atom": -1.943, "structure_is_from": "the Materials Project"}, {"formula": "Ti2SbP", "space_group": "P6_3/mmc", "share_of_atoms": 0.5, "formation_energy_eV_per_atom": -1.015, "structure_is_from": "the Materials Project"}], "energy_above_that_mixture_meV_per_atom": 137}, "notes_on_the_results": {"notes": ["Through its 3 P and 3 N, Ti1 shares a face with 1 Ti, edges with 9 Ti, and corners with 9 Ti (Ti–N/P–Ti 137 to 178°). Through its 3 N, Ti2 shares edges with 3 Ti, and corners with 9 Ti (Ti–N–Ti 98 to 178°). That count leaves out Sb.", "The formation energy is relative to ω-Ti (lower in r²SCAN than its usual form), rhombohedral Sb, black P (measured enthalpies usually start from red P or else from white P, which lies higher) and N₂ molecules.", "No lower state came from starting with parallel or opposed spins."]}, "run_times": {"relaxation_and_ground_state": ["The learned potential PET-MAD, first guess at the structure, which DFT may not use (8 atoms): 11 s on 4 vCPUs (AMD EPYC).", "r²SCAN single point, 10 runs: from 11 s (8 atoms, 363 k-points, light settings) to 60 s (16 atoms, 242 k-points, spin-polarised, light settings) on 4 vCPUs (Intel Xeon), summing to 3.7 min.", "r²SCAN single point, 2 runs (16 atoms, 288 k-points, spin-polarised, light settings): 11 to 28 s each on 16 vCPUs.", "r²SCAN relaxation (8 atoms, 432 k-points, 7 steps): 33 s on 4 vCPUs (Intel Xeon).", "r²SCAN single point with band energies (8 atoms, 576 k-points, bands at 184 k-points): 31 s on 4 vCPUs (Intel Xeon).", "r²SCAN single point with density of states (8 atoms, 243 k-points, 1,944-point k-mesh for the density of states): 23 s on 4 vCPUs (Intel Xeon).", "r²SCAN+SOC single point with density of states (8 atoms, 243 k-points, 1,944-point k-mesh for the density of states): 23 s on 16 vCPUs (Intel Xeon).", "Together these used 38 vCPU-minutes."]}}